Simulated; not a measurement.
{"formula": "NaAu(IO3)4", "space_group": "P1", "property": "Bader charges", "method": {"name": "r²SCAN, with Bader's analysis of the density", "program": "our DFT code", "known_error": "In our tests on over 100 crystals, our DFT code's and VASP's mean charges of an element differed by 0.01 e in the median, and by about 0.3 e at most, in perchlorates, where our DFT code's match a calculation with all the electrons."}, "notes": ["Sites are numbered by element in the order of the structure's list, and are given only where an element's atoms differ by 0.05 e or more.", "A Bader charge is not an oxidation state: in a salt it's usually smaller, and in an alloy it also counts how the atoms share the space.", "Our own script averages the atoms' charges, and gives any maximum of the density on a bond between two like atoms of a non-metal or metalloid to those atoms.", "The values leave out spin–orbit coupling.", "The remaining notes are on the crystal's structure and ground state.", "A real form can lie above another if it is made at high pressure or temperature. DFT can also misrank two forms, as r²SCAN puts rutile above anatase, and hcp Co above bcc.", "In our tests on compounds of Rh, Ir, Pd, Pt or Au with oxygen or a halogen, the gap in r²SCAN was typically 30 to 50% narrower than HSE06's, which may itself be too wide."], "values": {"mean_charges_e": {"Na": 0.92, "Au": 1.29, "I": 2.68, "O": -1.08}, "charges_of_unlike_sites_e": {"I1": 2.68, "I2": 2.69, "I3": 2.71, "I4": 2.66, "O1": -1.13, "O2": -0.99, "O3": -1.0, "O4": -1.13, "O5": -1.0, "O6": -0.99, "O7": -1.1, "O8": -1.13, "O9": -1.12, "O10": -1.14, "O11": -1.11, "O12": -1.11}, "mean_basin_volumes_Å3": {"Na": 9.6, "Au": 18.6, "I": 16.3, "O": 15.7}}, "structure": {"cell": {"a": 5.56, "b": 7.022, "c": 8.223, "alpha": 106.17, "beta": 95.71, "gamma": 110.17}, "sites": [["Na", "1a", -0.0083, -0.007, 0.0094], ["Au", "1a", 0.2297, 0.0044, 0.464], ["I", "1a", 0.3263, 0.6311, 0.1607], ["I", "1a", 0.331, 0.7065, 0.6967], ["I", "1a", 0.6397, 0.3518, 0.8476], ["I", "1a", 0.708, 0.3058, 0.3309], ["O", "1a", 0.0369, 0.382, 0.0881], ["O", "1a", 0.089, 0.7833, 0.5749], ["O", "1a", 0.1112, 0.7863, 0.2296], ["O", "1a", 0.1803, 0.7228, 0.8811], ["O", "1a", 0.3134, 0.233, 0.691], ["O", "1a", 0.3508, 0.2209, 0.3452], ["O", "1a", 0.4657, 0.6452, 0.3725], ["O", "1a", 0.4893, 0.3127, 0.0283], ["O", "1a", 0.6051, 0.9645, 0.7715], ["O", "1a", 0.6492, 0.6214, 0.8821], ["O", "1a", 0.7081, 0.046, 0.221], ["O", "1a", 0.8456, 0.3395, 0.5509]], "relaxed_in": "r²SCAN", "starting_structure": "a measured one from the Crystallography Open Database"}, "ground_state": {"method": "r²SCAN", "program": "our DFT code", "energy_above_hull_meV_per_atom": 7, "magnetic_order": "none"}, "notes_on_the_results": {"notes": ["The remaining notes are on the crystal's structure and ground state.", "The crystal lies 7 meV per atom above another structure of this formula, a measured one (COD 4336341) in space group P2_1/c."]}, "run_times": {"this_property": ["Our DFT code, r²SCAN single point with Bader charges (18 atoms, 140 k-points): 22 s on 16 vCPUs (AMD EPYC)."]}}